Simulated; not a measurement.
{"formula": "Ni2CoO4", "space_group": "Fd-3m", "property": "relaxed structure and formation energy", "method": {"name": "r²SCAN+U (U = 2.4 eV on Ni and 2.3 eV on Co)", "program": "dft", "known_error": "On oxides and halides with a U in our tests, it missed measured formation enthalpies by 0.03 eV per atom and volumes by 1% on average. Its competing phases and elements may have used any of our builds. Put on one zero, their energies agreed within 0.13 meV per atom in nine of ten, but about one magnetic run in fifty ended in another state."}, "notes": ["A learned potential took the relaxation's first steps, and DFT finished it. No distortion of lower symmetry was looked for, except any that an order of spins or orbitals brings, so the crystal may be unstable against one.", "The hull is built from a list of measured and predicted phases of these elements, in the same method. Most of those were relaxed by a learned potential and then loosely by DFT, which in a few left the potential's cell as it was.", "The energies of the metals with a U, and of O₂, F₂ and Cl₂, each have a shift that is fitted to measured formation enthalpies.", "The states at the Fermi level are averaged over about 0.1 eV.", "The formation energy is relative to Ni's fitted energy, Co's fitted energy and O₂'s fitted energy.", "Our list of phases has no other structure of this formula, so none was compared.", "The relaxed crystal is itself among the listed phases, one from the Materials Project.", "r²SCAN+U can choose the wrong magnetic order, or give one to a crystal that really has none."], "caution": "Some of these results are doubtful; see the notes after them.", "values": {"formation_energy_eV_per_atom": -1.128, "energy_above_hull_meV_per_atom": 22, "band_gap_eV": 0.0, "states_at_fermi_level_per_eV_per_atom": 0.31, "unenhanced_sommerfeld_coefficient_mJ_per_K2_per_mol_of_atoms": 0.73, "density_g_per_cm3": 5.81, "volume_Å3_per_atom": 9.81, "magnetic_order": "ferrimagnetic", "kind_of_order_is_decided_in_this_method": true, "net_moment_μB_per_formula_unit": 1.0, "dimensions_of_bonding": 3, "is_polar": false, "nearest_neighbours_Å": {"Co–O": 1.89, "Ni–O": 1.98}, "neighbours": {"Ni": "6 O at 1.98 Å [NiO₆ octahedron, angles 86 to 94°]", "Co": "4 O at 1.89 Å [CoO₄ tetrahedron]", "O": "1 Co at 1.89 Å and 3 Ni at 1.98 Å"}, "shortest_distances_of_other_pairs_Å": {"Ni–Ni": 2.9, "Ni–Co": 3.4, "Co–Co": 3.55}, "lowest_mixture_of_other_formulas": [{"formula": "Ni7O8", "space_group": "Fm-3m", "share_of_atoms": 0.612, "formation_energy_eV_per_atom": -1.166, "structure_is_from": "our own calculations"}, {"formula": "Co3O4", "space_group": "Fd-3m", "share_of_atoms": 0.333, "formation_energy_eV_per_atom": -1.309, "structure_is_from": "the Materials Project"}, {"formula": "O2", "share_of_atoms": 0.054}], "energy_above_that_mixture_meV_per_atom": 22}, "structure": {"origin_choice": 2, "cell": {"a": 8.191}, "sites": [["Ni", "16c", 0, 0, 0], ["Co", "8b", 0.375, 0.375, 0.375], ["O", "32e", 0.242, 0.242, 0.242]], "relaxed_in": "r²SCAN+U (U = 2.4 eV on Ni and 2.3 eV on Co)", "before_relaxation": {"source": "a calculated one from the Materials Project", "space_group": "Fd-3m", "origin_choice": 2, "cell": {"a": 8.123}, "sites": [["Ni", "16c", 0, 0, 0], ["Co", "8b", 0.375, 0.375, 0.375], ["O", "32e", 0.2434, 0.2434, 0.2434]]}}, "notes_on_the_results": {"notes": ["Through its 6 O, Ni shares edges with 6 Ni, and corners with 6 Co. Through its 4 O, Co shares corners with 12 Ni.", "The Ni and Co ions lie on a symmetry axis and, by a rough count from the net moment, may have their d level partly filled, and no run started from a Jahn–Teller distortion that alternates from ion to ion. So r²SCAN+U could have missed a gap that needs such a distortion, or an order of the orbitals or charges.", "Occupations of the d shells' natural orbitals, out of 1 for each spin, with U = 2.3 eV on Co and 2.4 eV on Ni: Ni, majority 0.99 × 3, 0.90 × 2 and minority 1.00 × 3, 0.21 × 2; Co, majority 1.00 × 2, 0.99 × 3 and minority 0.75 × 2, 0.20 × 3.", "The electrons with a U may settle in several states, and this is the lowest that a search found in this cell.", "The crystal comes out as a metal with its U, which suits insulators: a U favours moments, and an order of charges or orbitals that would open a gap can be missed."]}, "run_times": {"relaxation_and_ground_state": ["The learned potential PET-OMat, first guess at the structure, which DFT may not use (14 atoms): 10 s on 4 vCPUs (Intel Xeon).", "r²SCAN+U single point, 18 runs: from 6 s (14 atoms, 5×5×5 k-mesh, light settings) to 23 s (28 atoms, 64 k-points, spin-polarised, light settings) on 4 vCPUs (AMD EPYC), summing to 3.6 min.", "r²SCAN+U single point, 2 runs (28 atoms, 64 k-points, spin-polarised, light settings): 14 to 17 s each on 16 vCPUs (AMD EPYC).", "r²SCAN+U search for the lowest filling of the orbitals, 2 runs (14 atoms, 16 k-points, spin-polarised, light settings): 10 s to 1.9 min each on 4 vCPUs (AMD EPYC).", "r²SCAN+U relaxation, 2 runs (14 atoms, 7×7×7 k-mesh, spin-polarised, 6 steps): 10 to 12 s each on 16 vCPUs (AMD EPYC).", "r²SCAN+U single point, 2 runs (14 atoms, 4×4×4 k-mesh, spin-polarised, light settings): 10 to 16 s each on 4 vCPUs (AMD EPYC).", "r²SCAN+U single point with band energies, 2 runs (14 atoms, 9×9×9 k-mesh, spin-polarised): 8 s (bands at 19 k-points) and 12 s (bands at 72 k-points) on 16 vCPUs (AMD EPYC).", "Together these used 45 vCPU-minutes."]}}